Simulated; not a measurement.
{"formula": "La3Au2Zn2Si4", "space_group": "Immm", "property": "relaxed structure and formation energy", "method": {"name": "r²SCAN", "program": "our DFT code", "known_error": "On alloys and other crystals with few anions or none in our tests, it missed measured formation enthalpies by 0.05 eV per atom and volumes by 1.5% on average. Its competing phases and elements may have used any of our builds. Put on one zero, their energies agreed within 0.13 meV per atom in nine of ten, but about one magnetic run in fifty ended in another state."}, "notes": ["A learned potential took the relaxation's first steps, and DFT finished it. No distortion of lower symmetry was looked for, except any that an order of spins or orbitals brings, so the crystal may be unstable against one.", "The values with spin–orbit coupling rest on a further run, with no atom moved. All the others leave it out. In our tests on six compounds, our DFT code and VASP differed by 0.01 eV per atom on average in the coupling's effect on the formation energy.", "The hull is built from a list of measured and predicted phases of these elements, in the same method. Most of those were relaxed by a learned potential and then loosely by DFT, which in a few left the potential's cell as it was.", "In our tests the cohesive energies of 22 transition metals missed by 0.4 eV per atom on average, and a compound carries its elements' errors in proportion.", "The states at the Fermi level are averaged over about 0.1 eV.", "A label such as La1 counts that element's sites, in the structure's order.", "The formation energy is relative to double hcp La, fcc Au, hcp Zn and diamond Si.", "Our list of phases has no other structure of this formula, so none was compared."], "values": {"formation_energy_eV_per_atom": -0.773, "energy_above_hull_meV_per_atom": 3, "cohesive_energy_eV_per_atom": 4.43, "band_gap_eV": 0.0, "states_at_fermi_level_per_eV_per_atom": 0.4, "unenhanced_sommerfeld_coefficient_mJ_per_K2_per_mol_of_atoms": 0.94, "density_g_per_cm3": 7.53, "volume_Å3_per_atom": 21.13, "magnetic_order": "none", "formation_energy_with_spin_orbit_eV_per_atom": -0.79, "band_gap_with_spin_orbit_eV": 0.0, "states_at_fermi_level_with_spin_orbit_per_eV_per_atom": 0.42, "dimensions_of_bonding": 3, "is_polar": false, "nearest_neighbours_Å": {"Si–Si": 2.4, "Au–Si": 2.47, "Zn–Si": 2.56, "La–Au": 3.23, "La–Si": 3.26}, "neighbours": {"La1": "4 Au at 3.23 Å and 8 Si at 3.27 Å", "La2": "6 Si (4 at 3.26 and 2 at 3.32 Å), 4 Au at 3.32 Å and 4 Zn at 3.33 Å [1 more Si at 3.92 Å]", "Au": "3 Si (2 at 2.47 and 1 at 2.48 Å) and 6 La (2 at 3.23 and 4 at 3.32 Å)", "Zn": "4 Si at 2.56 Å, 4 Zn at 3.05 Å and 4 La at 3.33 Å", "Si1": "1 Si at 2.40 Å, 2 Au at 2.47 Å and 6 La (4 at 3.27 and 2 at 3.32 Å)", "Si2": "1 Au at 2.48 Å, 4 Zn at 2.56 Å and 4 La at 3.26 Å"}, "lowest_mixture_of_other_formulas": [{"formula": "La2AuSi3", "space_group": "Fmmm", "share_of_atoms": 0.667, "formation_energy_eV_per_atom": -0.906, "structure_is_from": "Alexandria"}, {"formula": "LaAu2Zn9", "space_group": "I4_1/amd", "share_of_atoms": 0.242, "formation_energy_eV_per_atom": -0.356, "structure_is_from": "Alexandria"}, {"formula": "LaAuSi", "space_group": "P6_3/mmc", "share_of_atoms": 0.091, "formation_energy_eV_per_atom": -0.94, "structure_is_by_analogy": true}], "energy_above_that_mixture_meV_per_atom": 3}, "structure": {"cell": {"a": 4.306, "b": 4.311, "c": 25.045}, "sites": [["La", "2a", 0, 0, 0], ["La", "4j", 0.5, 0, 0.3513], ["Au", "4j", 0.5, 0, 0.096], ["Zn", "4i", 0, 0, 0.2498], ["Si", "4i", 0, 0, 0.4522], ["Si", "4j", 0.5, 0, 0.1948]], "relaxed_in": "r²SCAN", "before_relaxation": {"source": "a calculated one from the Open Quantum Materials Database", "space_group": "Immm", "cell": {"a": 4.289, "b": 4.329, "c": 25.21}, "sites": [["La", "2a", 0, 0, 0], ["La", "4j", 0.5, 0, 0.3515], ["Au", "4j", 0.5, 0, 0.0959], ["Zn", "4i", 0, 0, 0.2498], ["Si", "4i", 0, 0, 0.4526], ["Si", "4j", 0.5, 0, 0.1944]]}}, "notes_on_the_results": {"notes": ["The relaxed crystal is itself among the listed phases, one from OQMD.", "No lower state came from starting with parallel or opposed spins."]}, "run_times": {"relaxation_and_ground_state": ["The learned potential PET-MAD, first guess at the structure, which DFT may not use (11 atoms): 11 s on 4 vCPUs (AMD EPYC).", "Our DFT code, r²SCAN single point, 8 runs (11 atoms): from 10 s (200 k-points, light settings) to 28 s (400 k-points) on 4 vCPUs (AMD EPYC), summing to 2.2 min.", "Our DFT code, r²SCAN single point, 5 runs (22 atoms, spin-polarised, light settings): from 18 s to 25 s (both of those: 64 k-points) on 16 vCPUs (AMD EPYC), summing to 1.7 min.", "Our DFT code, r²SCAN relaxation (11 atoms, 200 k-points, 5 steps): 12 s on 16 vCPUs (AMD EPYC).", "Our DFT code, r²SCAN single point with band energies (11 atoms, 200 k-points, bands at 171 k-points): 14 s on 16 vCPUs (AMD EPYC).", "Our DFT code, r²SCAN single point with density of states (11 atoms, 147 k-points, 1,176-point k-mesh for the density of states): 16 s on 16 vCPUs (AMD EPYC).", "Our DFT code, r²SCAN+SOC single point with density of states (11 atoms, 147 k-points, 1,176-point k-mesh for the density of states): 53 s on 16 vCPUs (AMD EPYC).", "Together these used 63 vCPU-minutes."]}}